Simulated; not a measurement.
{"formula": "BaSr7Mo8O24", "space_group": "P2", "property": "refractive index and optical absorption", "method": {"name": "r²SCAN+U by independent particles, moved to HSE06's gap, without excitons, local fields, phonons or spin–orbit coupling", "program": "dft", "known_error": "We have no test on magnets, and in our tests on 54 other crystals with direct gaps over 1.2 eV, it missed the refractive index measured below the gap by 3% on average."}, "notes": ["In a magnet one shift for all transitions is crude, and those within an ion's own shell, which colour many such crystals, are missing.", "The onsets share the error of HSE06's gap. In our one test on a magnet of a 4d or 5d metal HSE06's gap was about 2 eV wider than the measured one, and in 44 magnetic insulators of 3d metals it missed by 0.7 eV on average.", "Coordinates of k are in the reciprocal axes of the conventional cell.", "The remaining notes are on the crystal's structure and ground state.", "The gap in r²SCAN+U may be too narrow, but a U on Mo or W can also open a gap in a crystal that is really a metal.", "r²SCAN+U can choose the wrong magnetic order, or give one to a crystal that really has none.", "With a U, an order of the d orbitals can distort a crystal far more than it really does."], "caution": "Some of these results are doubtful; see the notes after them.", "values": {"refractive_index_at_long_wavelengths": 2.63, "electronic_permittivity": 7.03, "refractive_index_at_589_nm": 2.26, "refractive_index_at_589_nm_by_polarisation": {"along a": 1.44, "along c": 2.66, "along b": 2.68}, "birefringence_at_long_wavelengths": 0.716, "birefringence_at_589_nm": 1.242, "abbe_number": null, "onset_of_direct_absorption_at_1_per_μm_eV": 1.62, "onset_above_band_gap_eV": 0.49, "onset_of_direct_absorption_at_10_per_μm_eV": 1.7, "direct_absorption_at_589_nm_per_μm": 25, "efficiency_of_an_ideal_solar_cell_0.5_μm_thick_by_direct_absorption_percent": 21.8}, "structure": {"cell": {"a": 7.892, "b": 8.129, "c": 8.077, "beta": 90.08}, "sites": [["Ba", "1a", 0, 0, 0], ["Sr", "1a", 0, 0.4987, 0], ["Sr", "1b", 0, 0.0047, 0.5], ["Sr", "1b", 0, 0.5002, 0.5], ["Sr", "1c", 0.5, 0.0134, 0], ["Sr", "1c", 0.5, 0.5113, 0], ["Sr", "1d", 0.5, 0.0168, 0.5], ["Sr", "1d", 0.5, 0.5193, 0.5], ["Mo", "2e", 0.2509, 0.2588, 0.2514], ["Mo", "2e", 0.2508, 0.2588, 0.7483], ["Mo", "2e", 0.251, 0.7567, 0.2511], ["Mo", "2e", 0.251, 0.7567, 0.7489], ["O", "2e", 0.0004, 0.2543, 0.7747], ["O", "2e", 0.0001, 0.7688, 0.7171], ["O", "2e", 0.22, 0.2345, 0.4953], ["O", "2e", 0.2208, 0.7302, 0.9948], ["O", "2e", 0.2404, 0.5125, 0.2746], ["O", "2e", 0.2409, 0.5036, 0.7248], ["O", "2e", 0.2654, 0.003, 0.2322], ["O", "2e", 0.2652, 0.013, 0.7682], ["O", "2e", 0.279, 0.2806, 0.005], ["O", "2e", 0.2851, 0.7793, 0.5051], ["O", "2e", 0.4996, 0.2688, 0.2814], ["O", "2e", 0.4999, 0.744, 0.2191]], "relaxed_in": "r²SCAN+U (U = 2.7 eV on Mo)", "starting_structure": "a guess, made by putting other elements into another crystal's structure, and relaxing or resizing it with learned potentials"}, "ground_state": {"method": "r²SCAN+U", "program": "dft", "energy_above_hull_meV_per_atom": 3, "magnetic_order": "antiferromagnetic"}, "notes_on_the_results": {"notes": ["Every transition is moved up by 0.14 eV, which makes the least direct gap 1.14 eV, as in HSE06. That is also its band gap, to within 0.02 eV. The calculated cell is nearly 8 copies of a smaller one, whose bands it folds together, so the least direct gap here may be an indirect gap of that smaller cell.", "The transition across r²SCAN+U's least direct gap, at the zone-boundary point k = (0.5, 0, 0) in this cell's folded zone, is forbidden or nearly so: its Kane energy 2|p|²/m is under 0.01 eV. The first transition at that point whose mean Kane energy is 1 eV or more lies 0.54 eV higher.", "Direct absorption that is under 1 per μm, but can still matter in a thick piece, begins at the least direct gap of 1.14 eV.", "Some polarisation reaches 1 per μm at 1.59 eV, and at 1.94 eV all of them do, a spread of 0.34 eV. The first polarisation lies nearly perpendicular to the bc plane and the last along b, 90° apart.", "Up to 8 eV, the mean ε₂, smoothed by 0.1 eV, has 5 peaks, of which the lowest in energy and the most prominent are 12 at 1.8 eV, 4.3 at 2.9 eV, 3.5 at 4.4 eV and 5.5 at 6.1 eV.", "Light of 589 nm lies above the direct gap, so the index there is the real part of a complex one, which we haven't tested and which can change fast with the wavelength. The mean index doesn't rise from 656 nm to 486, where it is 2.75 and 1.99, so it has no Abbe number.", "The mean indices, the absorption, its onsets and the efficiency are from n and k averaged over the three principal polarisations, whose permittivities are the eigenvalues of the complex tensor. The electronic permittivity is the mean of those eigenvalues in the static limit, and so needn't be the mean index squared. At 589 nm the three polarisations have indices of 1.44, 2.66 and 2.68, and coefficients 4πk/λ of 72, 1.9 and 1.4 per μm. The onsets that are given for single polarisations are for linear ones, which needn't be these. Where the polarisations differ much, a real film or powder can be far from their mean, depending on its grains' size and orientation. Strong transitions at lower photon energies push at least one polarisation's ε₁ near or below zero there. Local fields and those transitions' lifetimes would move and weaken that resonance, so the values at this wavelength are only rough.", "Sunlight (AM1.5G) offers 43.4 mA/cm² above the band gap of 1.13 eV, of which a film 500 nm thick on a mirror, with no reflection at its front, absorbs 28.7. With only the radiative loss of a perfect absorber with that gap, a film's efficiency would be 21.8%.", "HSE06 can hold up moments and open a false gap in a compound of a 4d or 5d metal that is really a metal, as many ruthenates and molybdates are.", "The remaining notes are on the crystal's structure and ground state.", "The crystal's structure is within 0.1 Å of space group Pmm2.", "The crystal's relaxation began in space group Pm-3m with 40 atoms in the primitive cell, and didn't keep that symmetry."]}, "run_times": {"this_property": ["HSE06 single point with band energies, 2 runs (40 atoms, 3×3×3 k-mesh, bands at 7 k-points, spin-polarised): 4.0 to 8.0 min each on 32 vCPUs (Intel Xeon).", "PBEsol+U single point, 2 runs (40 atoms, 8 k-points, spin-polarised): 48 to 62 s each on 4 vCPUs (Intel Xeon).", "PBEsol+U search for the lowest filling of the orbitals (40 atoms, 8 k-points, spin-polarised, light settings): 8.3 min on 4 vCPUs (Intel Xeon).", "r²SCAN+U single point with independent-particle optics (40 atoms, 90 k-points, 362 bands, k·p interpolation between the k-points, spin-polarised): 7.8 min on 16 vCPUs (AMD EPYC).", "r²SCAN+U single point with independent-particle optics (40 atoms, 90 k-points, 1 k-point for the optics, 131 empty bands, spin-polarised): 6.5 min on 16 vCPUs (AMD EPYC).", "Together these used 11 vCPU-hours."]}}